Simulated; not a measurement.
{"material": "amorphous SiO₂/largely crystalline HfO₂ with an oxide layer of 50% Ba and 50% V", "family": "dipole layers between amorphous silica and largely crystalline hafnia", "design": {"dopant": "Ba", "codopant": "V", "share": 50}, "added_cations_1e14_per_cm2": {"Ba": 3.63, "V": 3.63}, "method": "Learned potentials made this structure. NEP89 quenched the two films, and PET-MAD relaxed them, and then, with every mass set to 25 u, melted the middle of the stack at 5000 K, held it at 3200 K for 4.5 ps, cooled it to 1400 K in 9 ps and then to 100 K, and relaxed it. r²SCAN at 500 eV (PAW, Γ point, dipole correction) then relaxed it for up to 12 steps, towards 0.12 eV/Å. Atoms tagged 0 stayed where the potentials put them, and those tagged 2 moved as one body. The undoped stacks' and crystalline oxides' values were calculated beforehand in the DFT code, with the same PAW files. A threshold shift is the vacuum step of a blank, which is the same stack with a layer of HfO₂, less this stack's.", "check_against_measurements": "This method missed its check: for six elements, differences between mean shifts were 0.32 V off, where 0.25 was allowed and predicting no change gives 0.44. That supports a large change's direction, and not its size. The other quantities are unchecked. No measured shift was compared for Ba. No measured shift was compared for V.", "limits": "There is no silicon channel, gate metal or fixed charge, and the layer was put at the interface by hand. The potentials have no explicit long-range electrostatics. PET-MAD's energies favour large dipoles more than r²SCAN's do, so it probably exaggerates differences between layers. The slab's free faces can set its gap. The melt's height is fixed by an assumed volume for each oxide, which the added thickness mostly repeats.", "note": "This is one small glass. Its step scatters from glass to glass by 0.6 to 1.2 V, depending on the layer, so only the mean of many is a prediction. A state's shares are as the DFT code divides it among the atoms, and another division would give other shares.", "zero_of_the_shifts": "The blank only adds HfO₂ to HfO₂, which should shift nothing, yet its vacuum step lies 0.26 ± 0.05 V from that of the stack with no layer, for an unknown cause. So the zero of these shifts is unsure by about that much, and those from the blank were mostly more negative than the measured ones.", "threshold_shift_of_all_cells_V": {"mean": -0.621, "standard_error": 0.083, "cells": 127, "mean_from_the_stack_with_no_layer": -0.362}, "r2SCAN": {"vacuum_step_hafnia_less_silica_eV": -0.229, "slab_gap_eV": 1.517, "highest_filled_state_shares": {"O": 0.94, "Si": 0.0, "Hf": 0.06, "Ba": 0.0, "V": 0.0}, "lowest_empty_state_shares": {"O": 0.24, "Si": 0.0, "Hf": 0.03, "Ba": 0.0, "V": 0.73}, "threshold_shift_V": -0.747, "largest_force_left_eV_per_angstrom": 0.118, "dopants": {"Ba": {"effective_coordination_number": 4.74, "oxygen_bond_angstrom": 2.684, "share_of_its_oxygens_on_Si": 0.5, "share_of_its_oxygens_on_Hf": 0.4}, "V": {"effective_coordination_number": 3.94, "oxygen_bond_angstrom": 1.724, "share_of_its_oxygens_on_Si": 0.06, "share_of_its_oxygens_on_Hf": 0.62}}, "Si_O_Si_bridges": 45, "oxygens_on_one_Si": 6, "O_O_bonds": 0}, "structure_from_the_learned_potentials": {"cell_angstrom": [10.5, 10.5, 30.0], "elements": "O O O O O O Si O Si Si Si O O O O O Si Si Si O O O O O O Si Si Si O O O Si O O O O Si O O O O Si O O O O Si Si O O Si Si O O Si O O O O O Si Si Si Si O O O Si O O O Si O O Hf O O Hf O Hf O O O Hf O Hf O O O O Hf O Hf Hf Hf Hf O O O O O O Hf O O O Hf O Hf O O O O Hf O O Hf Hf O O O Hf O O Hf O Hf O O O Hf Hf O O O Hf Hf O O O O Hf O O Ba O O V O O Ba O O O V O O O Ba O V O O Ba V O", "tags": "1011100110110100010100100110001000010111100100001000111100111110010101012111221222212211122121112112112221111211222212122112211221112212211122211111111111111111111111", "positions_angstrom": [[8.005, 2.678, 9.876], [5.072, 6.774, 6.6], [7.92, 4.388, 11.801], [9.83, 2.496, 11.799], [0.12, 8.451, 12.059], [7.881, 7.636, 6.263], [1.552, 8.604, 6.606], [6.114, 7.933, 10.927], [4.424, 5.228, 9.803], [4.148, 9.952, 6.438], [7.548, 0.217, 11.871], [2.541, 8.416, 11.33], [2.979, 3.093, 6.508], [3.723, 1.052, 10.517], [3.766, 5.393, 8.33], [9.77, 1.144, 8.695], [4.413, 2.364, 6.739], [6.104, 8.135, 12.533], [8.202, 1.289, 9.099], [4.121, 3.745, 10.356], [1.189, 4.68, 8.089], [5.832, 3.13, 6.431], [8.878, 10.268, 12.654], [2.469, 7.542, 7.47], [9.342, 5.638, 5.542], [1.034, 8.307, 10.709], [0.742, 2.136, 12.466], [9.357, 4.074, 5.989], [6.7, 7.83, 8.455], [0.802, 9.751, 7.469], [0.938, 6.91, 9.896], [0.252, 5.694, 8.95], [4.373, 0.968, 5.891], [9.897, 6.681, 7.95], [2.63, 5.498, 6.007], [6.009, 5.564, 9.662], [3.447, 0.871, 8.892], [7.335, 1.806, 12.241], [0.695, 9.703, 9.944], [4.375, 2.458, 12.682], [9.884, 5.867, 12.56], [7.42, 2.819, 6.711], [1.883, 1.278, 8.709], [3.886, 6.241, 10.925], [0.444, 3.66, 5.901], [4.423, 2.023, 8.328], [1.805, 4.212, 6.633], [0.62, 0.262, 8.709], [6.861, 7.172, 13.507], [3.784, 10.035, 8.031], [9.432, 7.019, 6.41], [6.34, 7.835, 6.877], [5.839, 2.129, 17.701], [9.924, 4.84, 10.043], [6.802, 6.983, 9.837], [2.566, 6.356, 13.213], [8.34, 2.939, 5.303], [7.462, 1.465, 7.644], [4.489, 8.073, 12.87], [0.116, 9.432, 14.514], [3.592, 2.552, 11.307], [9.063, 5.54, 11.283], [3.314, 7.178, 12.113], [3.541, 6.37, 7.056], [8.438, 3.956, 7.387], [7.72, 0.153, 10.216], [2.795, 9.296, 5.733], [8.296, 2.868, 11.443], [5.598, 9.187, 6.313], [6.37, 9.823, 12.566], [0.24, 7.899, 5.866], [10.371, 9.765, 12.967], [7.675, 3.169, 22.679], [5.004, 8.062, 17.447], [2.296, 6.764, 20.544], [4.331, 3.225, 15.81], [7.674, 10.17, 22.68], [3.836, 1.416, 23.176], [3.622, 4.865, 20.987], [1.171, 6.664, 24.271], [7.719, 1.418, 24.636], [10.203, 6.666, 22.877], [10.202, 3.166, 22.879], [7.417, 3.041, 20.675], [2.466, 4.915, 24.647], [1.171, 3.164, 24.272], [8.827, 4.582, 21.075], [3.504, 1.511, 20.996], [8.84, 1.542, 20.64], [7.718, 4.917, 24.634], [6.426, 3.164, 24.266], [3.566, 8.474, 21.043], [9.088, 4.916, 23.164], [2.069, 3.078, 20.401], [4.908, 1.37, 19.401], [7.54, 9.99, 20.554], [0.025, 1.415, 24.692], [1.632, 7.29, 18.596], [6.149, 10.215, 18.87], [5.279, 1.414, 24.697], [6.337, 8.463, 20.735], [9.904, 8.51, 17.019], [1.172, 10.164, 24.272], [0.024, 4.916, 24.693], [2.425, 6.668, 22.69], [3.942, 6.671, 19.304], [9.824, 4.811, 19.451], [4.93, 4.795, 17.892], [3.211, 7.153, 17.317], [10.201, 10.165, 22.881], [0.914, 10.104, 18.635], [2.332, 8.363, 16.048], [4.949, 10.165, 22.884], [6.425, 6.664, 24.265], [2.466, 1.418, 24.648], [5.278, 8.414, 24.697], [0.856, 9.606, 16.436], [9.089, 1.415, 23.164], [1.075, 8.425, 20.756], [2.424, 3.17, 22.689], [7.676, 6.669, 22.679], [4.939, 8.611, 19.437], [7.387, 3.576, 15.875], [2.466, 8.417, 24.646], [3.838, 8.415, 23.174], [9.034, 8.619, 21.005], [10.128, 8.351, 19.248], [5.278, 4.915, 24.697], [7.718, 8.416, 24.634], [0.999, 1.324, 20.544], [2.179, 10.151, 20.56], [10.076, 1.195, 18.925], [0.024, 8.414, 24.694], [4.95, 3.165, 22.884], [5.516, 3.356, 19.992], [6.426, 10.164, 24.266], [9.089, 8.415, 23.164], [2.375, 0.754, 15.435], [8.047, 3.75, 18.761], [2.91, 5.417, 16.428], [4.95, 6.664, 22.882], [3.836, 4.914, 23.176], [2.424, 10.171, 22.69], [8.42, 1.52, 17.445], [0.576, 6.311, 14.561], [8.266, 6.695, 10.444], [3.24, 2.91, 18.705], [1.261, 1.986, 15.619], [1.799, 3.235, 16.541], [6.3, 5.736, 20.23], [3.666, 0.023, 13.25], [1.134, 5.023, 20.432], [0.91, 0.496, 12.562], [0.758, 2.66, 14.016], [4.978, 5.036, 19.726], [0.348, 3.102, 18.93], [3.627, 10.218, 19.145], [8.833, 9.963, 18.926], [7.424, 9.391, 16.739], [0.138, 1.128, 16.617], [7.364, 2.831, 17.355], [6.341, 1.258, 20.839], [1.97, 2.693, 11.589], [5.898, 4.49, 13.847], [3.619, 3.908, 17.074], [9.408, 6.565, 18.813]]}, "structure_after_r2SCAN": {"cell_angstrom": [10.5, 10.5, 30.0], "elements": "O O O O O O Si O Si Si Si O O O O O Si Si Si O O O O O O Si Si Si O O O Si O O O O Si O O O O Si O O O O Si Si O O Si Si O O Si O O O O O Si Si Si Si O O O Si O O O Si O O Hf O O Hf O Hf O O O Hf O Hf O O O O Hf O Hf Hf Hf Hf O O O O O O Hf O O O Hf O Hf O O O O Hf O O Hf Hf O O O Hf O O Hf O Hf O O O Hf Hf O O O Hf Hf O O O O Hf O O Ba O O V O O Ba O O O V O O O Ba O V O O Ba V O", "tags": "1011100110110100010100100110001000010111100100001000111100111110010101012111221222212211122121112112112221111211222212122112211221112212211122211111111111111111111111", "positions_angstrom": [[7.942, 2.692, 9.828], [5.072, 6.774, 6.6], [7.884, 4.437, 11.743], [9.783, 2.544, 11.663], [0.118, 8.492, 12.036], [7.881, 7.636, 6.263], [1.552, 8.604, 6.606], [6.119, 7.964, 10.912], [4.441, 5.219, 9.798], [4.148, 9.952, 6.438], [7.504, 0.268, 11.836], [2.551, 8.422, 11.28], [2.979, 3.093, 6.508], [3.714, 1.038, 10.508], [3.766, 5.393, 8.33], [9.77, 1.144, 8.695], [4.413, 2.364, 6.739], [6.1, 8.209, 12.511], [8.202, 1.289, 9.099], [4.193, 3.729, 10.35], [1.189, 4.68, 8.089], [5.832, 3.13, 6.431], [8.838, 10.307, 12.601], [2.469, 7.542, 7.47], [9.342, 5.638, 5.542], [1.032, 8.303, 10.694], [0.718, 2.211, 12.286], [9.357, 4.074, 5.989], [6.7, 7.83, 8.455], [0.802, 9.751, 7.469], [0.943, 6.901, 9.888], [0.252, 5.694, 8.95], [4.373, 0.968, 5.891], [9.897, 6.681, 7.95], [2.63, 5.498, 6.007], [6.021, 5.58, 9.661], [3.447, 0.871, 8.892], [7.296, 1.852, 12.198], [0.681, 9.683, 9.915], [4.276, 2.428, 12.681], [9.889, 5.88, 12.521], [7.42, 2.819, 6.711], [1.883, 1.278, 8.709], [3.898, 6.224, 10.921], [0.444, 3.66, 5.901], [4.423, 2.023, 8.328], [1.805, 4.212, 6.633], [0.62, 0.262, 8.709], [6.925, 7.338, 13.507], [3.784, 10.035, 8.031], [9.432, 7.019, 6.41], [6.34, 7.835, 6.877], [5.805, 2.37, 17.337], [9.901, 4.846, 10.018], [6.806, 6.998, 9.838], [2.503, 6.396, 13.162], [8.34, 2.939, 5.303], [7.462, 1.465, 7.644], [4.495, 8.047, 12.84], [0.194, 9.673, 14.381], [3.573, 2.548, 11.274], [9.056, 5.562, 11.258], [3.299, 7.181, 12.081], [3.541, 6.37, 7.056], [8.438, 3.956, 7.387], [7.694, 0.16, 10.19], [2.795, 9.296, 5.733], [8.242, 2.915, 11.387], [5.598, 9.187, 6.313], [6.306, 9.898, 12.524], [0.24, 7.899, 5.866], [10.368, 9.875, 12.844], [7.642, 3.405, 22.311], [5.08, 8.285, 17.082], [2.302, 6.988, 20.179], [4.222, 3.4, 15.516], [7.642, 10.406, 22.312], [3.804, 1.652, 22.808], [3.602, 5.108, 20.618], [1.138, 6.901, 23.903], [7.686, 1.654, 24.268], [10.17, 6.903, 22.509], [10.169, 3.402, 22.511], [7.376, 3.279, 20.322], [2.433, 5.151, 24.279], [1.139, 3.401, 23.904], [8.801, 4.812, 20.709], [3.473, 1.748, 20.623], [8.797, 1.772, 20.306], [7.686, 5.153, 24.266], [6.393, 3.4, 23.898], [3.552, 8.718, 20.665], [9.056, 5.152, 22.796], [2.027, 3.306, 20.082], [4.887, 1.603, 19.034], [7.514, 10.23, 20.193], [-0.008, 1.651, 24.324], [1.717, 7.609, 18.2], [6.143, 10.463, 18.506], [5.246, 1.65, 24.329], [6.322, 8.699, 20.36], [9.977, 8.703, 16.731], [1.139, 10.4, 23.904], [-0.008, 5.152, 24.325], [2.392, 6.905, 22.322], [3.969, 6.906, 18.95], [9.798, 5.012, 19.096], [4.893, 5.042, 17.518], [3.295, 7.363, 16.944], [10.168, 10.401, 22.513], [0.912, 10.313, 18.389], [2.453, 8.62, 15.682], [4.917, 10.401, 22.516], [6.392, 6.9, 23.897], [2.433, 1.654, 24.28], [5.245, 8.65, 24.329], [0.977, 9.804, 16.287], [9.056, 1.652, 22.796], [1.061, 8.612, 20.425], [2.391, 3.406, 22.321], [7.643, 6.905, 22.311], [4.936, 8.86, 19.064], [7.387, 3.786, 15.512], [2.434, 8.654, 24.278], [3.805, 8.651, 22.806], [8.999, 8.847, 20.647], [10.111, 8.556, 18.941], [5.246, 5.151, 24.329], [7.685, 8.653, 24.266], [0.97, 1.543, 20.233], [2.167, 10.366, 20.209], [10.048, 1.41, 18.637], [-0.009, 8.65, 24.326], [4.917, 3.401, 22.516], [5.482, 3.592, 19.627], [6.393, 10.4, 23.898], [9.056, 8.651, 22.796], [2.418, 0.993, 15.378], [8.016, 3.964, 18.396], [2.852, 5.64, 16.095], [4.917, 6.9, 22.514], [3.804, 5.151, 22.808], [2.391, 10.407, 22.322], [8.368, 1.716, 17.09], [0.485, 6.51, 14.554], [8.277, 6.735, 10.424], [3.199, 3.152, 18.361], [1.24, 2.188, 15.449], [1.67, 3.532, 16.289], [6.299, 5.967, 19.855], [3.557, -0.022, 13.287], [1.115, 5.272, 20.046], [0.885, 0.574, 12.323], [0.723, 2.729, 13.825], [4.969, 5.272, 19.36], [0.316, 3.303, 18.615], [3.606, 10.46, 18.767], [8.83, 10.178, 18.574], [7.47, 9.578, 16.395], [0.131, 1.306, 16.432], [7.34, 3.038, 16.995], [6.301, 1.496, 20.475], [1.944, 2.786, 11.42], [5.745, 4.612, 13.676], [3.541, 4.132, 16.771], [9.461, 6.767, 18.43]]}, "run_times": ["melt and quench of 2 cells with the learned potential PET-MAD, 64 runs (166 atoms): 2,913 to 5,235 s each on 4 vCPUs (AMD EPYC, Intel Xeon).", "r²SCAN relaxation, 128 runs (166 atoms): 122 to 1,188 s each on 16 vCPUs (AMD EPYC, Intel Xeon).", "HSE06 single point, 4 runs (166 atoms): 581 to 1,053 s each on 16 vCPUs (AMD EPYC)."]}